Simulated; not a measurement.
{"formula": "CaRh3SnGe", "space_group": "P-6m2", "property": "plasma frequency and Fermi velocity", "method": {"name": "r²SCAN", "program": "The DFT code and BoltzTraP2 26.3.1", "known_error": "In our tests on 28 metals, its plasma frequencies missed the measured ones by 13% in the median and were mostly too high, most of all in the magnets Fe and FeSn, at 1.7 and 2.6 times the measured."}, "notes": ["BoltzTraP2 interpolated the bands from 2448 irreducible k-points. The sums over the Fermi surface are at 300 K, without spin–orbit coupling. The plasma frequency is Drude's, unscreened. All electrons are taken to have one mean free path λ, which isn't calculated. Correlations that make electrons heavier are left out."], "structure": {"cell": {"a": 5.753, "c": 3.863}, "sites": [["Ca", "1a", 0, 0, 0], ["Rh", "3k", 0.5073, 0.4927, 0.5], ["Sn", "1c", "1/3", "2/3", 0], ["Ge", "1e", "2/3", "1/3", 0]], "relaxed_in": "r²SCAN", "starting_structure": "a calculated one from the Open Quantum Materials Database"}, "values": {"plasma_frequency_eV": 4.88, "rms_fermi_velocity_1e5_m_per_s": 6.37, "resistivity_times_mean_free_path_1e-16_ohm_m2": 14.4, "lowest_plasma_frequency_eV": 2.82, "highest_plasma_frequency_eV": 7.46, "resistivity_times_mean_free_path_along_best_axis_1e-16_ohm_m2": 6.78, "resistivity_times_mean_free_path_along_worst_axis_1e-16_ohm_m2": 32.9}, "ground_state": {"method": "r²SCAN", "program": "dft", "energy_above_hull_meV_per_atom": 44, "magnetic_order": "none"}, "notes_on_the_results": {"notes": ["The plasma frequency is 2.82 eV in the ab plane and 7.46 along c, with a root mean square of 4.88. On their own k-mesh, these sums have 0.42 states per eV and atom at the Fermi level.", "The resistivity times λ is 32.9 × 10⁻¹⁶ Ω m² in the ab plane and 6.78 along c, with a harmonic mean of 14.4."]}, "run_times": {"this_property": ["r²SCAN single point with band energies, 6 runs (6 atoms, 490 k-points): from 14 s (bands at 70 k-points) to 44 s (bands at 320 k-points) on 4 vCPUs (AMD EPYC), summing to 3.3 min.", "r²SCAN single point with band energies, 4 runs (6 atoms, 490 k-points): from 9 s (bands at 390 k-points) to 20 s (bands at 1,224 k-points) on 16 vCPUs (AMD EPYC), summing to 62 s.", "BoltzTraP2, band interpolation and Boltzmann transport, 5 runs (6 atoms, 4 bands): from 5 s (171 irreducible k-points) to 49 s (2,448 irreducible k-points) on 4 vCPUs (Intel Xeon), summing to 79 s.", "Together these used 35 vCPU-minutes."]}}